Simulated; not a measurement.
{"step": "NiCp2* → Ni(cyclo[CCHCHCHCH])(Cp)* + H*", "abbreviations": {"Cp": "cyclopentadienyl, C5H5"}, "face": "NiSi(010)", "about": "Part of a network of reactions for the thermal atomic layer deposition of NiSi on itself. The slab was cut from the crystal at rev-vdW-DF2's lattice (a = 5.156, b = 3.364, c = 5.600 Å), and is 6.7 Å thick, with its lowest 40% of atoms held and Ni and Si outermost. In rev-vdW-DF2 its surface energy is 16% above that of the lowest face that was tried, (111), at chemical potentials midway between those of the film's equilibria with its two neighbouring solids. In rev-vdW-DF2's tests of this slab with Cl, CO and an adatom, a finer k-mesh than the energies' moved an energy of adsorption by up to 0.01 eV (0.9%), a wider cell (where the site was the same) by 0.05 eV (3.9%), and more held layers by 0.03 eV (2.3%), where the percentages are of those energies' mean size. Large adsorbates in the wide cell also shift the top atoms sideways, by up to 0.5 Å, which those tests don't cover. ", "method": "Plane-wave PAW DFT in our DFT code. rev-vdW-DF2 made the structures and vibrations, from starts that learned potentials proposed, and r²SCAN+rVV10, optB88-vdW and RPBE are single points on those structures. optB88-vdW is close kin to rev-vdW-DF2, so their agreement shows little, and RPBE has no dispersion, so it binds large fragments too weakly. A star marks what is adsorbed. Each fragment is alone in its cell on a clean face, where a film that grows is crowded and rough. Energies are electronic, with no zero-point energy unless they say so. The slab is Ni60Si60, with its lowest 48 atoms held, in a cell of 1.73 nm² by 27.5 Å, with a dipole correction. Its k-mesh is 2×2 shifted for structures and 3×3 shifted for energies, which are extrapolated from a Gaussian smearing of 0.2 eV. Each energy had a search for lower electronic states. rev-vdW-DF2's also tested for a magnet, and the other methods have spin only where it found one. Wavenumbers are with the slab held still, so by the reduced mass the stretch of a bond to one of its atoms is too low, by up to about half where that atom is much the lighter. Reactants and products are each at their lowest found, and apart, from runs that aren't among those timed here. For a metal complex that any cycle doses, a whole silane, H2, O2, O3 and N2O, that is only among the forms in which it lands from the gas. Free molecules and solids were relaxed in rev-vdW-DF2 too, in cells and meshes of their own, and each method has one cutoff for them and the slab. Atoms count as bonded within 1.22 times the sum of their covalent radii plus 0.1 Å, and hollows of different stacking aren't told apart.", "search": "The learned potential PET-MAD began 18 scans and 40 guesses with the bonds half made, and refined the lowest, which it also tried at 24 other places. Another learned potential climbed from 32 copies of the lowest tops. DFT tried 4 of the lowest paths, and a lower one may exist. Moves between sites and conformers are taken to be faster than the step. One calculator jumped between all these structures, which is the likely cause of any warning on its trajectory's energy.", "known_errors": ["Against 15 barriers of small molecules on Ru, Rh, Ir and NiAl, derived from measurements (three are those of functionals that match molecular beams, one of them RPBE), the mean absolute error was 0.41 eV (46% of the mean size) in rev-vdW-DF2, 0.50 (55%) in r²SCAN+rVV10, 0.35 (39%) in optB88-vdW and 0.16 (18%) in RPBE. On average rev-vdW-DF2 put the 7 from the gas 0.56 eV (77%) too low, the 5 splittings on the surface 0.29 eV (31%) too low and the 3 recombinations 0.28 eV (22%) too high. In rev-vdW-DF2, 29 differences between them of over 0.2 eV (0.87 on average) were 58% off, and 86% had the right sign. So rev-vdW-DF2 missed our pass mark (0.2 eV and 25%, with differences under 50% off and 85% right in sign). RPBE met it. Trends between faces are barely tested. No measured case had a halogen, a precursor or a large ligand, or was on Mo or a silicide.", "In all 26 whole reactions that were checked against tabulated enthalpies (of metal halides, carbonyls and RuO₄), all four methods put the way from the gaseous precursor to the film too far uphill, by a mean 1.6 to 1.9 eV a molecule (47% to 57% of the mean size). Their spread doesn't show this error, and how it's shared among the steps is unknown.", "A random 162 steps were searched again on PET-MAD alone, about three times as hard and from another seed. In rev-vdW-DF2 its top was over 0.1 eV lower (about 14% of a typical barrier) in 24, and that much higher in 11. Only 10 of the lower ones were converged saddles that lead to the products, and those were at most 0.5 eV lower.", "As a test of the program alone, VASP made r²SCAN+rVV10 single points on the same structures for 1099 steps of smaller fragments without spin. Its barriers differed from our DFT code's by a mean 0.004 eV (0.6% of their mean size), and by at most 0.03."], "outcome": "The top is a saddle that was converged on DFT's forces, with a negative curvature along its mode. DFT relaxations from its two sides gave the structures before and after it. Those could stop at 0.05 eV/Å, so either may be a shelf and no true minimum.", "top_above_the_reactants_eV": {"rev-vdW-DF2": 0.87, "r²SCAN+rVV10": 0.93, "optB88-vdW": 0.87, "RPBE": 1.12, "range": "0.25 eV, 26% of their mean size (0.06 eV without RPBE)"}, "top_above_the_free_molecule_eV": {"rev-vdW-DF2": -1.24, "optB88-vdW": -1.2, "RPBE": 0.23, "signs": "differ, but only by RPBE's"}, "reaction_energy_eV": {"rev-vdW-DF2": -1.77, "r²SCAN+rVV10": -1.99, "optB88-vdW": -1.6, "signs": "agree"}, "rates": {"about": "By transition-state theory, at kT/h over the highest in free energy of the top and the two sides, with no tunnelling, diffusion or count of equivalent paths. Where two fragments meet, a constant is per site, and is to be multiplied by both coverages. The adsorbate's atoms vibrate harmonically on a rigid slab, with imaginary modes and those under 50 cm⁻¹ raised to that, which understates the entropy of what is loosely bound.", "°C": [200, 300, 400], "forward": {"rev-vdW-DF2_zero_point_change_to_the_top_eV": -0.17, "rev-vdW-DF2_prefactor_over_the_top_at_300_°C_per_s": "6.9e+12", "log10_rate_constant_per_s": {"rev-vdW-DF2": [5.3, 6.7, 7.7], "r²SCAN+rVV10": [4.7, 6.2, 7.2], "optB88-vdW": [5.3, 6.7, 7.7], "RPBE": [2.6, 4.4, 5.7], "range": [2.7, 2.3, 2.0], "range_without_RPBE": [0.6, 0.5, 0.5]}}, "backward": {"rev-vdW-DF2_zero_point_change_to_the_top_eV": -0.01, "rev-vdW-DF2_prefactor_over_the_top_at_300_°C_per_s": "1.4e+14", "log10_rate_constant_per_s": {"rev-vdW-DF2": [-13.9, -8.9, -5.5], "r²SCAN+rVV10": [-16.9, -11.4, -7.6], "optB88-vdW": [-12.1, -7.4, -4.2], "RPBE": [-9.9, -5.6, -2.7], "range": [7.0, 5.8, 4.9], "range_without_RPBE": [4.8, 4.0, 3.4]}}, "from_the_gas": {"about": "Of an ideal gas that is trapped at every collision, and then either leaves or takes this step, on 15 sites a nm².", "collisions_per_site_and_s_at_10_Pa": [5900.0, 5300.0, 4900.0], "log10_chance_per_collision": {"rev-vdW-DF2": [0.0, 0.0, 0.0], "r²SCAN+rVV10": [0.0, 0.0, 0.0], "optB88-vdW": [0.0, 0.0, 0.0], "RPBE": [-7.4, -7.0, -6.8], "range": [7.4, 7.0, 6.8], "range_without_RPBE": [0.0, 0.0, 0.0]}}}, "in_rev-vdW-DF2": {"apart": {"NiCp2*": "C to 1 Si (×2)", "Ni(cyclo[CCHCHCHCH])(Cp)*": "Ni to 3 Ni and 3 Si; C to 1 Ni (×2); C to 1 Si (×3); C to 1 Ni and 1 Si", "H*": "H to 1 Si"}, "along_the_path": {"before": {"eV_against_the_top_on_the_structures_mesh": -0.52, "bonded": "C to 1 Si (×2)"}, "top": {"eV_against_the_top_on_the_structures_mesh": 0.0, "parting_C16–H17_Å": 1.68, "bonded": "C to 1 Si (×2); H to 1 Ni"}, "after": {"eV_against_the_top_on_the_structures_mesh": -0.33, "parting_C16–H17_Å": 2.6, "bonded": "C to 1 Si (×2); H to 1 Ni and 1 Si"}}, "at_the_top": {"bonds_to_the_slab_Å": {"C14–Si(s)": [1.99], "C16–Si(s)": [1.9], "H17–Ni(s)": [1.58]}, "own_bonds_Å": {"Ni1–C2": 2.16, "Ni1–C4": 2.09, "C2–C4": 1.43, "Ni1–C6": 2.08, "C4–C6": 1.44, "Ni1–C8": 2.09, "C6–C8": 1.42, "Ni1–C10": 2.12, "C2–C10": 1.42, "C8–C10": 1.44, "Ni1–C12": 2.06, "C12–C14": 1.49, "C14–C16": 1.52, "Ni1–C18": 2.02, "C16–C18": 1.44, "Ni1–C20": 1.95, "C12–C20": 1.42, "C18–C20": 1.44}, "bader_charge_e": -1.01, "bader_charges_e": {"Ni1": 0.6, "C2": -0.09, "C4": -0.11, "C6": -0.11, "C8": -0.11, "C10": -0.11, "C12": -0.09, "C14": -0.52, "C16": -0.68, "C18": -0.09, "C20": -0.09}, "work_function_eV": {"clean": 5.02, "with_it": 4.09}, "d_band_centre_of_the_bonded_atoms_when_clean_eV": -1.77, "largest_move_of_a_slab_atom_Å": 0.2, "wavenumbers_cm-1": "438i 34 40 50 75 94 124 159 253 268 277 303 322 370 452 483 537 567 575 592 693 766 783 791 799 812 815 818 827 856 877 883 891 937 958 981 1001 1024 1034 1038 1053 1063 1107 1154 1184 1233 1242 1301 1321 1330 1353 1377 1394 1421 2822 3102 3104 3107 3127 3129 3138 3142 3158", "structure_Å": "Ni1 0.00 0.00 3.75; C2 -1.03 0.40 5.60; H3 -0.89 -0.14 6.53; C4 -0.27 1.52 5.15; H5 0.54 2.00 5.70; C6 -0.77 1.93 3.87; H7 -0.41 2.77 3.27; C8 -1.80 1.03 3.50; H9 -2.37 1.04 2.57; C10 -1.95 0.06 4.57; H11 -2.65 -0.76 4.57; C12 1.96 -0.11 3.13; H13 2.73 0.50 3.59; C14 1.57 0.01 1.69; H15 1.24 1.03 1.43; C16 0.47 -1.04 1.57; H17 1.46 -2.18 0.83; C18 0.39 -1.75 2.82; H19 -0.23 -2.64 2.96; C20 1.44 -1.31 3.70; H21 1.76 -1.80 4.61; Si(s) 2.70 -0.54 0.15; Si(s) -0.69 -0.92 0.07; Ni(s) 2.59 -2.78 -0.10"}}, "notes": ["NiCp2* is taken as it lands from the gas, with no full bond from its Ni to the slab. A form with one may be much lower, and may be the one in which it lands on another face.", "Whatever has over nine atoms other than H is in a wider cell than the rest. Each energy is taken against its own cell's clean slab."], "doubts": ["Some of these results are doubtful; see the notes after them."], "notes_on_the_results": {"doubts": ["Ni(cyclo[CCHCHCHCH])(Cp)* has a ring that lies on the slab, and holds its Ni by only one carbon, so it's well on the way to splitting."]}, "run_times": ["a search for a fragment's poses with the learned potential PET-MAD (141 atoms): 1,232 s on 16 vCPUs (AMD EPYC).", "a search for a step's saddles with the learned potential PET-MAD (141 atoms): 1,238 s on 16 vCPUs (Intel Xeon).", "rev-vdW-DF2 search for a saddle and its ends in our DFT code, with the learned potential PET-MAD choosing the steps, 2 runs (141 atoms): 1,940 to 2,512 s each on 16 vCPUs (AMD EPYC, Intel Xeon).", "rev-vdW-DF2 relaxation of a slab in our DFT code (120 atoms): 128 s on 16 vCPUs (Intel Xeon).", "rev-vdW-DF2 single point on a slab in our DFT code, with a search for lower electronic states, 3 runs (120 to 141 atoms): 47 to 2,034 s each on 16 vCPUs (AMD EPYC, Intel Xeon).", "r²SCAN+rVV10 single point on a slab in our DFT code, with a search for lower electronic states, 2 runs (120 to 141 atoms): 375 to 1,125 s each on 16 vCPUs (AMD EPYC, Intel Xeon).", "optB88-vdW single point on a slab in our DFT code, with a search for lower electronic states, 2 runs (120 to 141 atoms): 124 to 172 s each on 16 vCPUs (AMD EPYC, Intel Xeon).", "RPBE single point on a slab in our DFT code, with a search for lower electronic states, 2 runs (120 to 141 atoms): 61 to 124 s each on 16 vCPUs (AMD EPYC, Intel Xeon).", "searches for saddles and their ends with a learned potential, and not DFT (141 atoms): 43 s on one shared H100.", "rev-vdW-DF2 force constants of an adsorbate by finite differences in our DFT code, 4 runs (141 atoms): 1,100 to 1,593 s each on 16 vCPUs (AMD EPYC, Intel Xeon)."]}